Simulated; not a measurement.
{"formula": "CsGdTeSe", "space_group": "P6_3mc", "property": "refractive index and optical absorption", "method": {"name": "r²SCAN+rVV10 by independent particles, moved to HSE06's gap, without excitons, local fields, phonons or spin–orbit coupling", "program": "dft", "known_error": "We have no test on magnets, and in our tests on 54 other crystals with direct gaps over 1.2 eV, it missed the refractive index measured below the gap by 3% on average."}, "notes": ["The onsets share the error of HSE06's gap. In our tests on 150 semiconductors to which it gave 1 to 4 eV, HSE06 missed the measured gap by 0.3 eV on average, and was up to about 1 eV too narrow in ionic ones.", "The remaining notes are on the crystal's structure and ground state.", "The gap in r²SCAN+rVV10 is typically 20 to 30% too narrow, by our tests.", "With spin–orbit coupling a gap in r²SCAN+rVV10 is usually too narrow, so it needn't be nearer the real one than the gap without.", "r²SCAN+rVV10 can choose the wrong magnetic order, or give one to a crystal that really has none."], "caution": "Some of these results are doubtful; see the notes after them.", "values": {"refractive_index_at_long_wavelengths": 2.42, "electronic_permittivity": 5.87, "refractive_index_at_589_nm": 2.7, "refractive_index_at_589_nm_by_polarisation": {"across c": 2.77, "along c": 2.55}, "birefringence_at_long_wavelengths": 0.104, "birefringence_at_589_nm": 0.243, "abbe_number": null, "onset_of_direct_absorption_at_1_per_μm_eV": 2.5, "onset_above_band_gap_eV": 0.44, "onset_of_direct_absorption_at_10_per_μm_eV": 2.82, "direct_absorption_at_589_nm_per_μm": 0.12, "efficiency_of_an_ideal_solar_cell_0.5_μm_thick_by_direct_absorption_percent": 12.5}, "structure": {"cell": {"a": 4.385, "c": 17.203}, "sites": [["Cs", "2b", "1/3", "2/3", 0], ["Gd", "2a", 0, 0, 0.2359], ["Te", "2b", "1/3", "2/3", 0.3404], ["Se", "2b", "1/3", "2/3", 0.6496]], "relaxed_in": "r²SCAN+rVV10", "starting_structure": "a calculated one from the Open Quantum Materials Database"}, "ground_state": {"method": "r²SCAN+rVV10", "program": "dft", "energy_above_hull_meV_per_atom": 13, "magnetic_order": "antiferromagnetic"}, "notes_on_the_results": {"notes": ["Every transition is moved up by 0.37 eV, which makes the least direct gap 2.07 eV, as in HSE06. That is also its band gap.", "The transition across r²SCAN+rVV10's least direct gap is weak: its Kane energy 2|p|²/m is 0.16 eV, as a mean over polarisations (0.23 across c and 0.00 along c). That is summed over the 4 transitions within about 0.03 eV of the lowest. The first transition at that point whose mean Kane energy is 1 eV or more lies 0.67 eV higher.", "Direct absorption that is under 1 per μm, but can still matter in a thick piece, begins at the least direct gap of 2.07 eV.", "Some polarisation reaches 1 per μm at 2.29 eV, and at 2.82 eV all of them do, a spread of 0.54 eV. By axis, it is first reached at 2.43 eV across c and 2.82 eV along c.", "Up to 9 eV, the mean ε₂, smoothed by 0.1 eV, has peaks of 7.3 at 3.4 eV, 7.6 at 5.6 eV and 7.8 at 6.4 eV.", "Light of 589 nm lies above the direct gap, so the index there is the real part of a complex one, which we haven't tested and which can change fast with the wavelength. The mean index rises by 0.3366 from 656 to 486 nm, for an Abbe number of 5.0, which doesn't count, since the crystal absorbs at or near those wavelengths.", "Sunlight (AM1.5G) offers 13.2 mA/cm² above the band gap of 2.07 eV, of which a film 500 nm thick on a mirror, with no reflection at its front, absorbs 7.7. With only the radiative loss of a perfect absorber with that gap, a film's efficiency would be 12.5%.", "In a magnet one shift for all transitions is crude, and those within an ion's own shell, which colour many such crystals, are missing. Its magnetic order, with its orbitals, has less symmetry than the given structure, and so adds to any difference between polarisations. Domains, or warmth, would average that part out. If p, d or f levels of Te form a band edge, spin–orbit coupling mixes them, which can brighten a weak or forbidden transition, though not one that parity forbids, and can shrink the spread between polarisations. r²SCAN+rVV10 misplaces the f levels of Gd, so the transitions from or to them are unreliable.", "The order of its spins splits polarisations that the given structure makes alike, so the spread of the onsets is unsure, and the birefringence may owe something to that order.", "Spin–orbit coupling, which is left out, narrows the band gap by an estimated 0.22 eV, and may move the onsets by as much. The absorption at 589 nm could then be much stronger."]}, "run_times": {"this_property": ["HSE06 single point with band energies (16 atoms, 18 k-points, bands at 8 k-points, spin-polarised): 93 s on 32 vCPUs (Intel Xeon).", "PBEsol+U single point (16 atoms, 6 k-points, spin-polarised): 15 s on 4 vCPUs (Intel Xeon).", "HSE06 single point (16 atoms, 18 k-points, spin-polarised): 57 s on 32 vCPUs (Intel Xeon).", "r²SCAN+rVV10 single point with independent-particle optics (16 atoms, 150 k-points, 264 bands, k·p interpolation between the k-points, spin-polarised): 7.2 min on 16 vCPUs (Intel Xeon).", "r²SCAN+rVV10 single point with independent-particle optics (16 atoms, 150 k-points, 1 k-point for the optics, 81 empty bands, spin-polarised): 3.4 min on 16 vCPUs (Intel Xeon).", "Together these used 4.2 vCPU-hours."]}}